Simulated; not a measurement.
{"film": "amorphous In–Ga–Zn oxide (In:Ga:Zn = 2:1:1)", "defect": "an oxygen vacancy", "method": "Plane-wave PAW DFT in VASP 6.6.1, with the potentials In_d, Ga_d_GW, Zn, O and H, at 450 eV, in a periodic amorphous cell of about 72 metal atoms, made self-consistent at the one k-point (¼, ¼, ¼). Each run begins with a rough one in PBEsol, which in a charged cell gives a BRMIX warning, as it starts from neutral atoms. Every run is a single point at a structure that r²SCAN relaxed in our DFT code, in a cell that a learned potential had quenched. A defect's structure is a minimum from a search about one site. It needn't be the lowest there, nor its charge the stable one. The cell has one defect for about 100 O, and a uniform background cancels any charge. Its O are matched to the perfect film's by the least movement, which also names any vacant site, and a distance from the defect is from the nearest of that site and its H. The O K edge is the absorption of X-rays by one O's 1s electron, in the dipole approximation, as the mean of three polarisations. The cell is made self-consistent, without spin, with a whole 1s electron or half of one taken from that O and from the cell, in the meta-GGA r²SCAN or LAK. With that density held, the empty levels are found at four special k-points. A line's energy is its level, plus the cost in total energy of the whole hole in the same functional, plus one constant for each method, which puts crystalline ZnO's highest peak at 537.6 eV, the median of seven published spectra, which span 1.1 eV. Lines are Gaussians, 1 eV wide at half height, and there are no vibrations or excitations of a second electron. Everything is for 528 to 548 eV. The edge is where the cross-section first reaches 0.25 Mb, the mean energy is weighted by it, and a peak is a maximum that stands out by 3% of the highest. An initial-state shift is the depth of r²SCAN's 1s level with no hole, less the mean in the perfect cell. For that, the levels of the half of the atoms that lie furthest from the defect are aligned with the perfect cell's. The O is the hydroxyl's, or at a vacancy the one within 4 Å whose level the vacancy changes most, up or down. It's compared with the O at the same site of the perfect film. A film's spectrum would be the mean over all its O. The initial-state shifts aren't corrected for the charged defect's periodic images or background. In, Ga and Zn count as bonded to O within 2.65, 2.35 and 2.5 Å, and to H within 2.45, 2.2 and 2.25, and H to O within 1.3.", "film's_making": "The film is modelled by 8 cubic, periodic and stoichiometric cells of 171 atoms, with no surface and no hydrogen of their own. A learned potential cooled each from a melt, at 10 K/ps from 1,900 to 700 K, at no pressure. r²SCAN relaxed the cells to zero pressure, though a cube keeps a shear stress of about 1 GPa, and aged them: it put a vacancy (neutral, and +2) or a proton at each O, or a hydride beside each metal atom, relaxed, undid that and relaxed again, and kept any form that was over 0.04 eV lower with no O–O or metal–metal bond. A wider search can still find lower ones. A sputtered or ALD film isn't made so, and its structure may differ.", "known_errors": "At three sites in r²SCAN with a whole hole, a 3×3×3 mesh in place of the four k-points changed the cross-section by 1% on average, and moved the edge and peaks by at most 0.1 eV, though a faint peak can come or go. No larger cell was tried, and no second code has repeated a spectrum.", "lab_check": "Six measured peaks of crystalline β-Ga₂O₃, In₂O₃ and Mg(OH)₂ were compared with our nearest ones. On the scale that we had fixed beforehand, from the highest peaks of ZnO and MgO, r²SCAN's with a whole hole were 1.0 eV off on average, or 30% of the peaks' spacing, which misses our bar of 15%. That matched different peaks of MgO, so after seeing the spectra we set the scale here on ZnO alone. On it the miss is 0.5 eV (15%) with a whole hole in either functional, which is no fresh test. Half a hole does as well on the oxides, but gives no separate first peak in the hydroxide. The heights weren't checked, and we found no measured spectrum of a film like these or of a defect.", "series": "O K edges: oxygen vacancies in amorphous In–Ga–Zn oxide (In:Ga:Zn = 2:1:1)", "cell": {"name": "cell 8, site 147", "atoms_with_no_defect": "In36 Ga18 Zn18 O99", "side_Å": 12.94, "film's_density_g/cm³": 6.1}, "charge": "+2", "metals_about_the_vacant_site_in_the_perfect_film": "In2Ga", "atoms_within_4_Å_of_the_defect_or_described_below,_by_their_numbers_in_this_cell,_xyz_in_Å": "the vacant site: 0.00 0.00 0.00; In 28: 0.61 -1.67 0.97; O 110: -0.86 -0.31 1.98; O 115: 2.15 -0.66 -0.16; In 18: 1.35 0.30 -1.86; Ga 45: -2.03 0.83 1.19; O 114: 1.70 2.06 -0.65; O 74: -1.47 2.33 0.16; O 121: -2.75 0.06 -0.38; O 105: -0.48 1.00 -2.57; O 91: -1.35 -2.58 -0.05; O 129: 1.73 -0.29 2.48; In 25: 2.76 1.05 1.02; O 158: 0.80 -1.51 -2.83; In 14: -2.37 1.63 -1.78; O 164: 1.23 -3.18 -0.41; Ga 47: -2.87 -1.77 -0.81; O 161: 1.37 2.44 2.05; In 11: 0.40 3.44 0.29; In 16: 0.40 1.06 3.47; O 168: -1.86 -2.01 -2.57; In 4: -0.15 -3.37 -2.01; O 102: 0.36 -2.96 2.58", "about_this_form": ["The film doesn't go back once this defect is undone, so its changes include a lasting rearrangement."], "O": "atom 110", "is": "the most changed O within 4 Å", "neighbours_(and_how_many_O_each_metal_has)": "Ga at 1.82 Å (4 O), In at 2.25 Å (6 O), In at 2.31 Å (6 O), In at 2.39 Å (6 O)", "from_the_defect_Å": 2.19, "in_the_perfect_film": "Ga at 1.82 Å (5 O), In at 2.15 Å (6 O), In at 2.30 Å (6 O), In at 2.53 Å (6 O)", "moved_from_there_Å": 0.46, "initial-state_shift_in_r²SCAN_eV": 0.74, "of_which_the_change_from_the_perfect_film_eV": 0.59, "absorption_in_the_perfect_film": {"cross-section_in_Mb_at_every_0.5_eV_from_528_eV": {"r²SCAN, whole hole": "0.00 0.00 0.00 0.00 0.00 0.01 0.04 0.12 0.27 0.53 0.93 1.21 1.09 0.87 0.74 0.66 0.60 0.49 0.46 0.56 0.71 0.81 0.74 0.64 0.59 0.56 0.53 0.48 0.45 0.39 0.35 0.33 0.32 0.34 0.38 0.40 0.39 0.38 0.36 0.34 0.34", "r²SCAN, half a hole": "0.00 0.00 0.00 0.00 0.01 0.03 0.08 0.15 0.26 0.46 0.83 1.14 1.19 1.05 0.88 0.81 0.71 0.57 0.57 0.69 0.89 0.94 0.83 0.77 0.75 0.72 0.67 0.63 0.54 0.45 0.41 0.39 0.40 0.44 0.46 0.46 0.46 0.44 0.39 0.38 0.40", "LAK, whole hole": "0.00 0.00 0.00 0.00 0.00 0.01 0.04 0.13 0.29 0.54 0.91 1.14 1.04 0.87 0.75 0.64 0.56 0.47 0.45 0.55 0.67 0.74 0.67 0.60 0.57 0.55 0.52 0.47 0.44 0.40 0.35 0.32 0.32 0.34 0.38 0.40 0.39 0.38 0.35 0.33 0.33"}, "peaks_in_eV_(and_Mb)": {"r²SCAN, whole hole": "533.5 (1.21), 538.5 (0.82), 545.5 (0.40)", "r²SCAN, half a hole": "533.8 (1.20), 538.3 (0.95), 545.1 (0.46)", "LAK, whole hole": "533.5 (1.14), 538.5 (0.74), 545.6 (0.40)"}, "edge_eV": {"r²SCAN, whole hole": 531.94, "r²SCAN, half a hole": 531.98, "LAK, whole hole": 531.88}, "mean_energy_eV": {"r²SCAN, whole hole": 538.55, "r²SCAN, half a hole": 538.74, "LAK, whole hole": 538.55}}, "absorption_with_the_defect": {"cross-section_in_Mb_at_every_0.5_eV_from_528_eV": {"r²SCAN, whole hole": "0.00 0.00 0.00 0.00 0.00 0.00 0.03 0.09 0.28 0.63 1.00 1.20 1.11 0.87 0.70 0.61 0.61 0.68 0.73 0.75 0.83 0.87 0.78 0.59 0.42 0.37 0.38 0.40 0.39 0.40 0.38 0.33 0.30 0.29 0.27 0.26 0.29 0.29 0.27 0.26 0.29", "r²SCAN, half a hole": "0.00 0.00 0.00 0.00 0.00 0.01 0.06 0.15 0.32 0.58 0.90 1.10 1.11 1.01 0.84 0.74 0.73 0.81 0.84 0.91 1.06 1.14 1.00 0.73 0.58 0.55 0.54 0.51 0.50 0.48 0.43 0.40 0.37 0.33 0.31 0.34 0.34 0.30 0.28 0.30 0.32", "LAK, whole hole": "0.00 0.00 0.00 0.00 0.00 0.01 0.04 0.12 0.33 0.68 0.98 1.13 1.05 0.85 0.70 0.61 0.60 0.65 0.71 0.71 0.78 0.82 0.74 0.57 0.40 0.35 0.38 0.40 0.39 0.38 0.37 0.33 0.31 0.29 0.27 0.26 0.28 0.29 0.26 0.26 0.29"}, "peaks_in_eV_(and_Mb)": {"r²SCAN, whole hole": "533.6 (1.21), 538.4 (0.87)", "r²SCAN, half a hole": "533.7 (1.12), 538.5 (1.14)", "LAK, whole hole": "533.6 (1.14), 538.4 (0.82), 541.4 (0.40)"}, "edge_eV": {"r²SCAN, whole hole": 531.94, "r²SCAN, half a hole": 531.81, "LAK, whole hole": 531.86}, "mean_energy_eV": {"r²SCAN, whole hole": 538.08, "r²SCAN, half a hole": 538.3, "LAK, whole hole": 538.06}}, "change_from_the_perfect_film_eV": {"edge": {"r²SCAN, whole hole": 0.0, "r²SCAN, half a hole": -0.17, "LAK, whole hole": -0.02}, "mean energy": {"r²SCAN, whole hole": -0.47, "r²SCAN, half a hole": -0.43, "LAK, whole hole": -0.49}}, "run_times": ["r²SCAN ground state, with core levels and field gradients, in VASP, 2 runs (170 to 171 atoms): 891 to 1,074 s each on 16 vCPUs (AMD EPYC, Intel Xeon).", "r²SCAN single point with a core hole, and its absorption at that density, in VASP, 2 runs (170 to 171 atoms): 1,503 to 2,800 s each on 16 vCPUs (AMD EPYC).", "r²SCAN single point with half a core hole, and its absorption at that density, in VASP, 2 runs (170 to 171 atoms): 1,520 to 2,892 s each on 16 vCPUs (AMD EPYC, Intel Xeon).", "LAK single point with a core hole, and its absorption at that density, in VASP, 2 runs (170 to 171 atoms): 2,934 to 2,950 s each on 16 vCPUs (AMD EPYC).", "LAK ground state, with core levels and field gradients, in VASP, 2 runs (170 to 171 atoms): 690 to 758 s each on 16 vCPUs (AMD EPYC, Intel Xeon)."]}